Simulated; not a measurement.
{"formula": "LaAu11Zn", "space_group": "C2/m", "property": "Bader charges", "method": {"name": "r²SCAN, with Bader's analysis of the density", "program": "our DFT code", "known_error": "In our tests on over 100 crystals, our DFT code's and VASP's mean charges of an element differed by 0.01 e in the median, and by about 0.3 e at most, in perchlorates, where our DFT code's match a calculation with all the electrons."}, "notes": ["Sites are numbered by element in the order of the structure's list, and are given only where an element's atoms differ by 0.05 e or more.", "A Bader charge is not an oxidation state: in a salt it's usually smaller, and in an alloy it also counts how the atoms share the space.", "Our own script averages the atoms' charges, and gives any maximum of the density on a bond between two like atoms of a non-metal or metalloid to those atoms.", "Electrons between the atoms, as in an electride, count as an atom's unless the density has a maximum there.", "The values leave out spin–orbit coupling."], "structure": {"cell": {"a": 5.517, "b": 13.342, "c": 7.136, "beta": 110.36}, "sites": [["La", "2a", 0, 0, 0], ["Au", "2c", 0, 0, 0.5], ["Au", "4e", 0.25, 0.25, 0], ["Au", "8j", 0.0895, 0.3945, 0.2202], ["Au", "8j", 0.1684, 0.1715, 0.3506], ["Zn", "2d", 0, 0.5, 0.5]], "relaxed_in": "r²SCAN", "starting_structure": "a calculated one from the Alexandria database"}, "values": {"mean_charges_e": {"La": 1.82, "Au": -0.23, "Zn": 0.66}, "charges_of_unlike_sites_e": {"Au1": -0.25, "Au2": -0.14, "Au3": -0.28, "Au4": -0.21}, "mean_basin_volumes_Å3": {"La": 21.1, "Au": 19.4, "Zn": 11.2}}, "ground_state": {"method": "r²SCAN", "program": "our DFT code", "energy_above_hull_meV_per_atom": 16, "magnetic_order": "none"}, "run_times": {"this_property": ["Our DFT code, r²SCAN single point with Bader charges (13 atoms, 420 k-points): 27 s on 16 vCPUs (AMD EPYC)."]}}